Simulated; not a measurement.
{"formula": "LaIn8", "space_group": "I4/mmm", "property": "electric field gradients and quadrupole couplings", "method": {"name": "r²SCAN", "program": "dft", "known_error": "In our tests on 74 crystals, 83 quadrupole couplings of various elements lay typically 10% from the measured ones, and within 25% four times in five, though small ones can be far off."}, "notes": ["The gradients are for atoms at rest. Vzz is the tensor's principal value of largest size. A coupling is the size of eQVzz/h, for the isotope's tabulated quadrupole moment Q (Stone, IAEA, INDC(NDS)-0833, 2021). A site's number counts its element's sites in the structure's order.", "Spin–orbit coupling is left out, which can move the gradients at and beside In. In our tests it moved some heavy elements' by next to nothing, and Bi's in Bi₂Se₃ by over half."], "caution": "Some of these results are doubtful; see the notes after them.", "values": {"sites": {"La": {"Vzz_1e21_V_per_m2": -0.07, "asymmetry": 0.0, "isotope": "139La", "quadrupole_coupling_size_MHz": 0.346, "highest_NQR_line_MHz": 0.074}, "In1": {"Vzz_1e21_V_per_m2": 5.36, "asymmetry": 0.19, "Vzz_axis": "at right angles to c", "isotope": "115In", "quadrupole_coupling_size_MHz": 100.0, "highest_NQR_line_MHz": 16.6}, "In2": {"Vzz_1e21_V_per_m2": -5.78, "asymmetry": 0.66, "Vzz_axis": "at right angles to c (along its bonds to In and La)", "isotope": "115In", "quadrupole_coupling_size_MHz": 108, "highest_NQR_line_MHz": 17.3}}}, "structure": {"cell": {"a": 9.994, "c": 4.806}, "sites": [["La", "2a", 0, 0, 0], ["In", "8h", 0.3232, 0.3232, 0], ["In", "8i", 0.3431, 0, 0]], "relaxed_in": "r²SCAN", "starting_structure": "a calculated one from the Alexandria database"}, "ground_state": {"method": "r²SCAN", "program": "dft", "energy_above_hull_meV_per_atom": 60, "magnetic_order": "none"}, "notes_on_the_results": {"notes": ["By Löwdin's projections, In1's p orbital along the axis of Vzz holds 0.54 electrons, and the two across it 0.61 each on average; In2's p orbital along the axis of Vzz holds 0.66 electrons, and the two across it 0.58 each on average. These counts move charge from anions to cations, so they compare only between sites with like neighbours, and to about 0.03 electron. In our tests an imbalance of under 0.2 electron followed the gradient poorly.", "At La, a coarser mesh of k-points may change the gradient by up to a quarter, or by 0.04 × 10²¹ V/m² where it is small."]}, "run_times": {"this_property": ["r²SCAN single point with electric field gradients, 2 runs (9 atoms): 9 s (1,029 k-points) and 19 s (2,187 k-points) on 16 vCPUs (AMD EPYC).", "r²SCAN single point (9 atoms, 360 k-points): 22 s on 4 vCPUs (AMD EPYC).", "Together these used 8.9 vCPU-minutes."]}}